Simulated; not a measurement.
{"material": "amorphous SiO₂/largely crystalline HfO₂ with an oxide layer of 75% W and 25% Nb", "family": "dipole layers between amorphous silica and largely crystalline hafnia", "design": {"dopant": "W", "codopant": "Nb", "share": 25}, "added_cations_1e14_per_cm2": {"Nb": 1.81, "W": 5.44}, "method": "Learned potentials made this structure. NEP89 quenched the two films, and PET-MAD relaxed them, and then, with every mass set to 25 u, melted the middle of the stack at 5000 K, held it at 3200 K for 4.5 ps, cooled it to 1400 K in 9 ps and then to 100 K, and relaxed it. r²SCAN at 500 eV (PAW, Γ point, dipole correction) then relaxed it for up to 12 steps, towards 0.12 eV/Å. Atoms tagged 0 stayed where the potentials put them, and those tagged 2 moved as one body. The undoped stacks' and crystalline oxides' values were calculated beforehand in the DFT code, with the same PAW files. A threshold shift is the vacuum step of a blank, which is the same stack with a layer of HfO₂, less this stack's.", "check_against_measurements": "This method missed its check: for six elements, differences between mean shifts were 0.32 V off, where 0.25 was allowed and predicting no change gives 0.44. That supports a large change's direction, and not its size. The other quantities are unchecked. No measured shift was compared for Nb. No measured shift was compared for W.", "limits": "There is no silicon channel, gate metal or fixed charge, and the layer was put at the interface by hand. The potentials have no explicit long-range electrostatics. PET-MAD's energies favour large dipoles more than r²SCAN's do, so it probably exaggerates differences between layers. The slab's free faces can set its gap. The melt's height is fixed by an assumed volume for each oxide, which the added thickness mostly repeats.", "note": "This is one small glass. Its step scatters from glass to glass by 0.6 to 1.2 V, depending on the layer, so only the mean of many is a prediction. A state's shares are as the DFT code divides it among the atoms, and another division would give other shares.", "zero_of_the_shifts": "The blank only adds HfO₂ to HfO₂, which should shift nothing, yet its vacuum step lies 0.26 ± 0.05 V from that of the stack with no layer, for an unknown cause. So the zero of these shifts is unsure by about that much, and those from the blank were mostly more negative than the measured ones. This layer's mean shift is negative from the blank and positive from the stack with no layer, so the calculation doesn't show which way it moves a threshold.", "threshold_shift_of_all_cells_V": {"mean": -0.154, "standard_error": 0.077, "cells": 127, "mean_from_the_stack_with_no_layer": 0.11}, "r2SCAN": {"vacuum_step_hafnia_less_silica_eV": -1.084, "slab_gap_eV": 2.644, "highest_filled_state_shares": {"Si": 0.0, "O": 0.94, "Hf": 0.06, "W": 0.0, "Nb": 0.0}, "lowest_empty_state_shares": {"Si": 0.0, "O": 0.37, "Hf": 0.05, "W": 0.56, "Nb": 0.02}, "threshold_shift_V": -0.937, "largest_force_left_eV_per_angstrom": 0.103, "dopants": {"Nb": {"effective_coordination_number": 4.33, "oxygen_bond_angstrom": 1.887, "share_of_its_oxygens_on_Si": 0.33, "share_of_its_oxygens_on_Hf": 0.44}, "W": {"effective_coordination_number": 4.38, "oxygen_bond_angstrom": 1.819, "share_of_its_oxygens_on_Si": 0.04, "share_of_its_oxygens_on_Hf": 0.64}}, "Si_O_Si_bridges": 44, "oxygens_on_one_Si": 8, "O_O_bonds": 0}, "structure_from_the_learned_potentials": {"cell_angstrom": [10.5, 10.5, 30.0], "elements": "Si O O Si O O Si O O O O O O O O O O O Si Si O Si O O O O Si Si O O Si O O Si Si O Si O Si Si O O O O Si Si O O O O O O O Si Si O O O Si Si Si O O Si O O O Si O O O Si O Hf Hf O Hf O O O Hf O O Hf O O O O O O Hf Hf Hf O O O O Hf O Hf Hf O O Hf Hf O O Hf O Hf Hf O Hf O Hf O Hf O O O O O Hf O O Hf O O O Hf O O O O O O O O O O O Hf O Hf O O O O O O O O O O O W W W Nb O O O O O O W O O Nb O O O W W O", "tags": "1101100101110010011011110110010001000101000001111001001000110110100010101112221221122122211212112222111212211222211211112211221211212112212211121111111111111111111111111111111", "positions_angstrom": [[3.95, 9.79, 11.29], [3.391, 6.652, 9.625], [6.627, 9.704, 5.197], [9.314, 1.802, 11.629], [6.888, 5.913, 12.21], [6.718, 4.893, 7.391], [4.509, 2.993, 8.104], [5.884, 2.93, 8.966], [7.6, 8.615, 7.489], [10.492, 0.694, 11.902], [4.06, 5.683, 12.049], [6.754, 9.776, 9.808], [5.556, 5.339, 5.054], [1.045, 4.351, 5.714], [4.026, 9.832, 9.676], [8.348, 3.036, 8.054], [1.243, 9.675, 5.328], [7.576, 4.67, 9.965], [0.396, 6.053, 10.708], [0.204, 8.68, 6.104], [5.34, 10.458, 11.859], [6.873, 10.337, 11.32], [2.712, 0.172, 11.852], [0.328, 7.166, 9.536], [4.457, 6.346, 7.173], [5.837, 3.938, 14.482], [3.194, 6.775, 11.243], [7.862, 9.688, 6.274], [9.864, 2.401, 6.017], [0.829, 4.583, 10.179], [4.021, 10.445, 8.214], [7.293, 3.114, 5.606], [2.915, 6.08, 5.08], [0.637, 3.064, 9.655], [3.371, 5.82, 8.236], [4.822, 3.277, 6.524], [7.117, 3.914, 8.634], [2.735, 8.752, 14.581], [1.555, 5.878, 5.97], [7.813, 5.984, 10.889], [3.652, 4.265, 8.653], [3.831, 10.454, 5.093], [1.917, 5.953, 7.551], [3.85, 1.557, 8.303], [6.113, 4.17, 6.052], [1.359, 0.52, 11.032], [7.462, 7.218, 9.853], [9.398, 6.011, 11.353], [6.12, 1.62, 16.42], [1.891, 1.73, 5.946], [5.171, 9.845, 7.232], [1.649, 1.935, 10.268], [8.015, 0.734, 6.762], [0.844, 2.901, 6.451], [8.432, 5.411, 16.611], [9.223, 9.119, 5.596], [2.683, 10.059, 7.378], [0.941, 3.118, 8.064], [0.156, 8.742, 9.274], [7.718, 8.645, 9.129], [2.395, 0.167, 5.891], [3.773, 8.236, 11.689], [7.552, 9.175, 12.291], [8.362, 2.306, 6.583], [1.154, 9.731, 10.058], [4.749, 7.971, 5.174], [0.517, 7.113, 5.713], [4.431, 6.442, 5.559], [9.155, 9.187, 9.647], [0.293, 8.938, 7.711], [9.693, 2.556, 10.24], [5.069, 9.499, 5.633], [6.405, 8.338, 17.024], [6.719, 2.348, 20.873], [1.152, 1.963, 20.761], [3.707, 9.155, 23.127], [4.825, 7.406, 23.416], [6.19, 0.404, 24.888], [10.314, 7.444, 21.351], [3.706, 5.66, 23.127], [4.822, 0.405, 23.413], [1.618, 6.579, 11.643], [2.83, 2.631, 19.859], [7.488, 9.149, 24.516], [3.707, 2.157, 23.125], [10.196, 9.166, 19.091], [8.958, 5.652, 23.128], [6.234, 2.149, 22.93], [8.632, 0.399, 24.938], [8.68, 7.86, 14.549], [6.227, 9.348, 20.82], [2.24, 9.154, 24.52], [1.038, 5.893, 20.824], [3.383, 3.907, 24.94], [8.83, 5.032, 15.072], [2.826, 0.825, 17.759], [8.632, 3.898, 24.937], [4.822, 3.908, 23.413], [8.637, 7.401, 24.944], [7.485, 2.149, 24.514], [0.21, 7.449, 17.922], [5.02, 6.187, 19.114], [1.596, 0.598, 15.512], [2.237, 2.156, 24.516], [1.323, 1.964, 17.048], [0.941, 3.906, 24.889], [8.959, 9.149, 23.127], [0.974, 9.056, 20.793], [3.845, 8.904, 19.288], [10.076, 7.401, 23.419], [10.072, 3.901, 23.414], [0.988, 9.144, 22.936], [7.487, 5.65, 24.516], [10.282, 0.395, 21.172], [9.048, 0.429, 19.307], [3.389, 7.408, 24.946], [4.31, 4.036, 19.5], [8.048, 10.464, 17.575], [5.144, 3.824, 21.252], [10.223, 2.374, 15.79], [6.236, 9.147, 22.932], [6.195, 7.401, 24.89], [5.33, 5.663, 13.508], [2.258, 0.203, 20.609], [6.191, 3.904, 24.888], [2.237, 5.656, 24.519], [2.888, 5.407, 20.125], [0.984, 2.149, 22.932], [6.997, 10.046, 15.039], [9.044, 4.123, 19.543], [6.235, 5.651, 22.931], [4.964, 0.375, 21.253], [0.985, 5.65, 22.934], [5.334, 2.26, 19.314], [8.213, 2.25, 19.292], [3.383, 0.407, 24.938], [8.957, 2.148, 23.124], [3.634, 2.394, 15.384], [0.946, 7.4, 24.895], [0.941, 0.406, 24.889], [7.956, 3.784, 21.21], [3.889, 0.759, 19.447], [2.532, 7.534, 21.517], [10.073, 0.4, 23.414], [0.799, 6.438, 16.167], [9.35, 2.845, 12.873], [4.708, 3.951, 17.394], [7.207, 8.214, 19.524], [8.965, 4.201, 17.51], [1.118, 4.397, 14.46], [0.222, 3.875, 20.989], [7.825, 1.132, 11.5], [6.816, 5.637, 16.75], [7.62, 0.285, 20.784], [1.941, 3.854, 17.024], [3.625, 7.295, 20.008], [2.311, 5.441, 16.145], [6.332, 10.121, 17.009], [10.004, 3.647, 14.503], [0.277, 1.705, 18.842], [1.629, 8.785, 17.095], [7.643, 5.564, 19.392], [4.993, 7.624, 21.243], [8.855, 6.887, 17.28], [5.847, 7.488, 14.21], [5.133, 3.031, 15.917], [1.665, 7.558, 19.417], [10.457, 5.736, 19.139], [6.75, 6.758, 18.389], [5.694, 10.339, 18.703], [3.625, 5.538, 14.892], [3.053, 6.307, 17.45], [2.676, 9.722, 15.986], [7.253, 8.608, 14.022], [4.516, 9.981, 16.28]]}, "structure_after_r2SCAN": {"cell_angstrom": [10.5, 10.5, 30.0], "elements": "Si O O Si O O Si O O O O O O O O O O O Si Si O Si O O O O Si Si O O Si O O Si Si O Si O Si Si O O O O Si Si O O O O O O O Si Si O O O Si Si Si O O Si O O O Si O O O Si O Hf Hf O Hf O O O Hf O O Hf O O O O O O Hf Hf Hf O O O O Hf O Hf Hf O O Hf Hf O O Hf O Hf Hf O Hf O Hf O Hf O O O O O Hf O O Hf O O O Hf O O O O O O O O O O O Hf O Hf O O O O O O O O O O O W W W Nb O O O O O O W O O Nb O O O W W O", "tags": "1101100101110010011011110110010001000101000001111001001000110110100010101112221221122122211212112222111212211222211211112211221211212112212211121111111111111111111111111111111", "positions_angstrom": [[3.984, 9.786, 11.289], [3.401, 6.678, 9.599], [6.627, 9.704, 5.197], [9.345, 1.786, 11.593], [6.974, 5.996, 12.17], [6.718, 4.893, 7.391], [4.509, 2.993, 8.104], [5.881, 2.939, 8.969], [7.6, 8.615, 7.489], [10.518, 0.68, 11.879], [4.152, 5.667, 11.951], [6.778, 9.796, 9.767], [5.556, 5.339, 5.054], [1.045, 4.351, 5.714], [4.043, 9.836, 9.674], [8.348, 3.036, 8.054], [1.243, 9.675, 5.328], [7.596, 4.67, 9.958], [0.456, 6.056, 10.702], [0.204, 8.68, 6.104], [5.38, 10.449, 11.85], [6.902, 10.332, 11.285], [2.742, 0.164, 11.85], [0.39, 7.175, 9.539], [4.457, 6.346, 7.173], [5.996, 3.967, 14.321], [3.246, 6.773, 11.218], [7.862, 9.688, 6.274], [9.864, 2.401, 6.017], [0.874, 4.576, 10.186], [4.021, 10.445, 8.214], [7.293, 3.114, 5.606], [2.915, 6.08, 5.08], [0.674, 3.06, 9.655], [3.371, 5.82, 8.236], [4.822, 3.277, 6.524], [7.117, 3.914, 8.634], [2.968, 8.907, 14.395], [1.555, 5.878, 5.97], [7.879, 6.0, 10.843], [3.652, 4.265, 8.653], [3.831, 10.454, 5.093], [1.917, 5.953, 7.551], [3.85, 1.557, 8.303], [6.113, 4.17, 6.052], [1.395, 0.516, 11.023], [7.506, 7.217, 9.809], [9.452, 6.008, 11.317], [6.344, 1.676, 16.276], [1.891, 1.73, 5.946], [5.171, 9.845, 7.232], [1.687, 1.938, 10.274], [8.015, 0.734, 6.762], [0.844, 2.901, 6.451], [8.602, 5.498, 16.419], [9.223, 9.119, 5.596], [2.683, 10.059, 7.378], [0.941, 3.118, 8.064], [0.184, 8.744, 9.276], [7.746, 8.656, 9.117], [2.395, 0.167, 5.891], [3.822, 8.229, 11.674], [7.603, 9.134, 12.183], [8.362, 2.306, 6.583], [1.19, 9.739, 10.038], [4.749, 7.971, 5.174], [0.517, 7.113, 5.713], [4.431, 6.442, 5.559], [9.183, 9.19, 9.644], [0.293, 8.938, 7.711], [9.727, 2.532, 10.203], [5.069, 9.499, 5.633], [6.56, 8.387, 16.859], [6.888, 2.427, 20.651], [1.337, 2.05, 20.571], [3.89, 9.252, 22.913], [5.007, 7.503, 23.202], [6.372, 0.5, 24.674], [10.49, 7.546, 21.138], [3.888, 5.757, 22.913], [5.005, 0.502, 23.199], [1.68, 6.564, 11.646], [3.004, 2.713, 19.658], [7.671, 9.246, 24.302], [3.89, 2.254, 22.911], [10.371, 9.268, 18.879], [9.14, 5.749, 22.914], [6.416, 2.246, 22.716], [8.815, 0.496, 24.724], [8.782, 7.824, 14.407], [6.432, 9.44, 20.608], [2.422, 9.25, 24.306], [1.204, 5.985, 20.616], [3.566, 4.004, 24.726], [8.975, 5.102, 14.881], [2.94, 0.861, 17.581], [8.815, 3.994, 24.723], [5.004, 4.005, 23.199], [8.82, 7.498, 24.73], [7.667, 2.245, 24.3], [0.364, 7.548, 17.734], [5.178, 6.272, 18.909], [1.733, 0.686, 15.326], [2.419, 2.252, 24.301], [1.461, 2.04, 16.861], [1.123, 4.003, 24.675], [9.141, 9.246, 22.913], [1.138, 9.153, 20.583], [3.995, 8.957, 19.009], [10.259, 7.498, 23.205], [10.255, 3.997, 23.2], [1.17, 9.241, 22.722], [7.67, 5.747, 24.302], [10.46, 0.491, 20.965], [9.22, 0.534, 19.104], [3.571, 7.505, 24.732], [4.47, 4.124, 19.294], [8.226, 10.496, 17.394], [5.324, 3.911, 21.03], [10.296, 2.372, 15.696], [6.418, 9.244, 22.718], [6.378, 7.498, 24.676], [5.417, 5.696, 13.416], [2.439, 0.289, 20.415], [6.373, 4.001, 24.674], [2.419, 5.753, 24.305], [3.046, 5.494, 19.907], [1.166, 2.246, 22.718], [7.152, 10.074, 14.879], [9.239, 4.178, 19.329], [6.417, 5.748, 22.717], [5.14, 0.457, 21.038], [1.168, 5.746, 22.72], [5.494, 2.343, 19.087], [8.346, 2.332, 19.04], [3.565, 0.504, 24.724], [9.139, 2.245, 22.91], [3.834, 2.375, 15.246], [1.128, 7.497, 24.681], [1.124, 0.502, 24.675], [8.162, 3.83, 21.001], [4.062, 0.838, 19.249], [2.696, 7.628, 21.305], [10.255, 0.497, 23.2], [0.912, 6.475, 15.98], [9.4, 2.85, 12.813], [4.866, 4.029, 17.191], [7.402, 8.255, 19.358], [9.176, 4.292, 17.299], [1.246, 4.346, 14.342], [0.41, 3.962, 20.783], [7.853, 1.127, 11.474], [6.986, 5.691, 16.569], [7.807, 0.384, 20.584], [2.1, 3.912, 16.908], [3.789, 7.385, 19.801], [2.425, 5.49, 15.986], [6.504, 10.17, 16.841], [10.11, 3.652, 14.409], [0.432, 1.818, 18.666], [1.786, 8.842, 16.864], [7.802, 5.582, 19.191], [5.154, 7.74, 21.021], [8.997, 6.973, 17.103], [5.909, 7.51, 14.16], [5.32, 3.057, 15.762], [1.82, 7.643, 19.211], [10.606, 5.836, 18.944], [6.935, 6.81, 18.211], [5.882, 10.394, 18.555], [3.724, 5.585, 14.721], [3.181, 6.38, 17.264], [2.841, 9.84, 15.819], [7.346, 8.58, 13.921], [4.693, 10.088, 16.144]]}, "run_times": ["melt and quench of 2 cells with the learned potential PET-MAD, 64 runs (175 atoms): 2,221 to 6,387 s each on 4 vCPUs (AMD EPYC, Intel Xeon).", "r²SCAN relaxation, 128 runs (175 atoms): 112 to 1,471 s each on 16 vCPUs (AMD EPYC, Intel Xeon).", "HSE06 single point, 4 runs (175 atoms): 628 to 1,194 s each on 16 vCPUs (AMD EPYC, Intel Xeon)."]}